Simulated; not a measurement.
{"formula": "Ru2O3F3", "space_group": "R-3", "property": "a calculation that gave no result", "of": {"calculation": "the phonons' Boltzmann equation", "settings": {"functional": "r2SCAN", "temperature": 300, "grain": 100}}, "method": {"name": "the phonons' Boltzmann equation, for the crystal as relaxed in r²SCAN", "program": "dft"}, "notes": ["The remaining notes are on the crystal's structure and ground state.", "r²SCAN can choose the wrong magnetic order, or give one to a crystal that really has none."], "caution": "The crystal's structure or ground state is in some doubt; see the notes after the results.", "structure": {"cell": {"a": 10.445, "c": 12.703}, "sites": [["Ru", "6c", 0, 0, 0.2338], ["Ru", "18f", 0.0004, 0.4964, 0.2371], ["O", "18f", 0.025, 0.8609, 0.165], ["O", "18f", 0.0351, 0.7717, 0.4637], ["F", "18f", 0.0257, 0.8622, 0.6632], ["F", "18f", 0.0387, 0.7765, 0.9627]], "relaxed_in": "r²SCAN", "starting_structure": "a calculated one from the Alexandria database"}, "ground_state": {"method": "r²SCAN", "program": "dft", "energy_above_hull_meV_per_atom": 23, "magnetic_order": "antiferromagnetic"}, "notes_on_the_results": {"notes": ["The conductivity isn't settled, since in 2 of the first 2 pairs of displaced supercells the electrons settled with other magnetic moments than the crystal's at rest.", "The remaining notes are on the crystal's structure and ground state.", "In its magnetic order, a distortion strains the crystal by up to 0.4% and shifts atoms by up to 0.09 Å, which is averaged out in the structure that is given.", "Without a U, the gap in r²SCAN of a compound with moments on an open d shell can be several times too narrow.", "The ground state leaves out spin–orbit coupling, which is strong on Ru, and can change or remove the moments, and with them the order and any gap."]}, "run_times": {"this_calculation": ["Drawing of randomly displaced supercells: 3 s on 4 vCPUs (AMD EPYC).", "r²SCAN single point, 4 runs (spin-polarised): from 3.4 min (96 atoms, 24 k-points) to 6.8 min (160 atoms, 12 k-points) on 16 vCPUs, summing to 18 min.", "Together these used 4.9 vCPU-hours."]}}